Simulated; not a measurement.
{"material": "amorphous SiO₂/largely crystalline HfO₂ with an oxide layer of Ti, at 10.9×10¹⁴ cations/cm²", "family": "thinner and thicker dipole layers between amorphous silica and largely crystalline hafnia", "design": {"dopant": "Ti", "codopant": null, "share": 50, "cations": 12}, "added_cations_1e14_per_cm2": {"Ti": 10.88}, "method": "Learned potentials made this structure. NEP89 quenched the two films, and PET-MAD relaxed them, and then, with every mass set to 25 u, melted the middle of the stack at 5000 K, held it at 3200 K for 4.5 ps, cooled it to 1400 K in 9 ps and then to 100 K, and relaxed it. r²SCAN at 500 eV (PAW, Γ point, dipole correction) then relaxed it for up to 12 steps, towards 0.12 eV/Å. Atoms tagged 0 stayed where the potentials put them, and those tagged 2 moved as one body. The undoped stacks' and crystalline oxides' values were calculated beforehand in the DFT code, with the same PAW files. A threshold shift is the vacuum step of a blank, which is the same stack with a layer of HfO₂, less this stack's. The blank's layer has as many cations as this one. What HSE06 adds to the blank is taken from a blank with eight. No cell was tested for whether bonds still join the silica to the hafnia.", "check_against_measurements": "At this dose the method failed its check. With La, Al and Y, mean shifts from the blank were 0.37 V off, where predicting no shift gives 0.29, though the three came out in the measured order. From the stack with no layer, which wasn't the check's zero, they were 0.20 V off. The measured values were interpolated or scaled from other doses, and the other elements and quantities are unchecked at this one. Measured with Ti alone, in other stacks: about +0.25 V for 1 nm of its oxide (Maeng et al., Applied Physics Letters 96, 082905, 2010).", "limits": "There is no silicon channel, gate metal or fixed charge, and the layer was put at the interface by hand. The potentials have no explicit long-range electrostatics. PET-MAD's energies favour large dipoles more than r²SCAN's do, so it probably exaggerates differences between layers. The slab's free faces can set its gap. The melt's height is fixed by an assumed volume for each oxide, which the added thickness mostly repeats.", "note": "This is one small glass. Its step scatters from glass to glass by 0.6 to 1.2 V, depending on the layer, so only the mean of many is a prediction. A state's shares are as the DFT code divides it among the atoms, and another division would give other shares.", "zero_of_the_shifts": "The blank only adds HfO₂ to HfO₂, which should shift nothing, yet its vacuum step lies 0.41 ± 0.05 V from that of the stack with no layer, for an unknown cause. So the zero of these shifts is unsure by about that much, and those from the blank were mostly more negative than the measured ones. This layer's mean shift is negative from the blank and positive from the stack with no layer, so the calculation doesn't show which way it moves a threshold.", "threshold_shift_of_all_cells_V": {"mean": -0.198, "standard_error": 0.073, "cells": 126, "mean_from_the_stack_with_no_layer": 0.211}, "r2SCAN": {"vacuum_step_hafnia_less_silica_eV": -1.798, "slab_gap_eV": 2.998, "highest_filled_state_shares": {"Si": 0.03, "O": 0.96, "Hf": 0.0, "Ti": 0.0}, "lowest_empty_state_shares": {"Si": 0.0, "O": 0.18, "Hf": 0.01, "Ti": 0.81}, "threshold_shift_V": 0.078, "largest_force_left_eV_per_angstrom": 0.776, "dopants": {"Ti": {"effective_coordination_number": 4.38, "oxygen_bond_angstrom": 1.865, "share_of_its_oxygens_on_Si": 0.32, "share_of_its_oxygens_on_Hf": 0.46}}, "Si_O_Si_bridges": 41, "oxygens_on_one_Si": 14, "O_O_bonds": 0}, "structure_from_the_learned_potentials": {"cell_angstrom": [10.5, 10.5, 30.0], "elements": "Si O O Si Si O O O O Si O O O Si O Si O Si O O O O Si O Si Si Si Si O O Si O O O Si Si Si Si O O O O Si O O O Si O O O O O O O O Si O O O O O O O O O Si O Si O Si O Si O O O Hf O O Hf O Hf Hf Hf O O Hf Hf O Hf O O O Hf O Hf O O O O O Hf Hf O O Hf O Hf O O O O O O Hf Hf O O Hf O O O O O Hf O Hf O O O Hf O Hf O O O Hf Hf O O Hf O O O O Ti Ti O O O O O O Ti O O O Ti O Ti Ti Ti O Ti O Ti O Ti O O Ti O O O O Ti O O O O O", "tags": "011110101110101011011100011100110011010010000101001111111101111000100001212211212121211222211211112122212211112111122122121122222212211212112121111111111111111111111111111111111111", "positions_angstrom": [[6.169, 8.598, 8.388], [0.357, 10.0, 11.649], [9.699, 3.098, 9.657], [9.934, 9.734, 10.369], [7.347, 5.206, 13.91], [3.147, 6.063, 6.629], [5.283, 3.775, 10.584], [7.966, 6.501, 5.886], [5.316, 8.325, 9.705], [9.719, 8.092, 14.887], [1.397, 6.006, 15.716], [3.481, 0.656, 8.049], [9.37, 6.719, 15.719], [1.668, 5.991, 7.319], [0.571, 0.701, 19.053], [1.436, 3.488, 6.02], [1.901, 9.495, 13.668], [1.627, 3.961, 11.997], [7.749, 8.847, 8.58], [5.568, 2.314, 16.607], [4.822, 1.337, 10.078], [1.545, 7.758, 11.399], [9.06, 3.06, 6.366], [9.16, 4.525, 7.01], [2.323, 1.757, 8.236], [9.168, 3.263, 11.18], [6.494, 4.668, 11.215], [2.15, 6.584, 10.435], [2.502, 4.258, 5.007], [5.231, 5.897, 5.229], [9.081, 8.096, 9.038], [8.646, 4.214, 14.213], [0.892, 1.212, 8.758], [1.892, 6.64, 8.799], [5.172, 7.295, 10.919], [7.758, 1.119, 12.958], [6.396, 6.218, 6.373], [0.973, 8.772, 12.557], [6.425, 4.864, 7.31], [9.197, 1.808, 7.399], [1.86, 4.549, 13.482], [5.918, 7.503, 7.229], [6.14, 3.351, 6.733], [2.119, 2.193, 6.684], [5.834, 2.175, 7.803], [3.017, 2.942, 9.138], [3.899, 4.96, 5.656], [3.724, 6.599, 10.786], [10.445, 3.09, 5.425], [4.702, 3.563, 5.984], [7.361, 5.954, 19.24], [2.906, 2.962, 11.641], [1.558, 5.154, 10.911], [8.104, 4.47, 10.979], [9.004, 8.366, 10.673], [4.025, 2.751, 10.427], [6.35, 4.543, 12.814], [9.198, 0.585, 9.851], [7.493, 2.953, 5.851], [5.485, 8.067, 12.3], [6.293, 1.536, 13.593], [10.426, 9.044, 8.928], [9.691, 7.323, 18.251], [9.209, 6.753, 8.217], [0.376, 6.528, 6.398], [5.028, 0.92, 8.467], [10.306, 7.973, 13.388], [9.854, 1.72, 8.881], [5.696, 10.062, 7.967], [9.309, 6.097, 6.768], [1.32, 4.409, 7.38], [1.871, 4.61, 15.098], [7.367, 10.095, 23.175], [7.051, 0.86, 18.908], [2.114, 2.359, 24.941], [5.618, 3.731, 23.466], [5.882, 9.456, 14.703], [9.071, 6.124, 21.117], [3.869, 6.314, 24.568], [5.565, 8.686, 21.344], [2.117, 3.729, 23.468], [3.822, 3.204, 17.272], [9.117, 8.981, 23.468], [4.16, 8.287, 19.248], [5.62, 5.169, 24.992], [7.302, 2.022, 20.817], [0.323, 7.228, 20.891], [7.366, 7.569, 22.984], [0.369, 6.316, 24.568], [0.364, 7.568, 22.984], [9.117, 7.61, 24.942], [10.34, 3.058, 19.172], [9.236, 9.697, 19.391], [5.619, 10.419, 24.991], [3.89, 1.925, 20.875], [2.1, 3.426, 21.123], [0.447, 5.579, 19.583], [9.049, 3.359, 21.323], [2.114, 7.609, 24.944], [1.955, 0.921, 21.211], [2.116, 8.98, 23.47], [7.369, 6.316, 24.568], [3.862, 7.568, 22.985], [5.67, 3.414, 21.352], [0.367, 1.066, 24.566], [0.367, 10.093, 23.178], [0.192, 1.993, 20.813], [7.362, 8.767, 19.52], [2.322, 8.8, 21.317], [8.202, 2.09, 11.747], [0.363, 2.317, 22.982], [2.031, 3.942, 18.144], [5.683, 6.156, 21.149], [9.075, 4.661, 19.618], [7.386, 7.316, 20.908], [9.117, 10.419, 24.992], [3.861, 2.317, 22.982], [5.668, 4.705, 19.696], [0.369, 4.845, 23.179], [2.118, 10.418, 24.992], [2.701, 9.64, 16.759], [5.615, 2.36, 24.937], [8.98, 4.81, 17.581], [3.881, 7.212, 20.942], [2.12, 5.168, 24.993], [3.868, 1.066, 24.566], [9.114, 2.36, 24.938], [3.868, 4.844, 23.178], [5.615, 7.61, 24.94], [9.118, 3.731, 23.466], [2.188, 7.361, 17.921], [7.368, 1.067, 24.565], [3.867, 10.093, 23.178], [9.016, 0.806, 20.73], [8.317, 8.91, 14.893], [5.617, 8.981, 23.467], [5.58, 9.821, 19.563], [7.363, 2.32, 22.981], [4.169, 7.249, 15.992], [0.784, 2.256, 17.451], [9.118, 5.169, 24.992], [9.145, 8.644, 21.291], [7.368, 4.846, 23.176], [3.36, 4.259, 15.626], [5.454, 0.821, 15.022], [2.025, 10.472, 15.275], [8.606, 9.591, 17.466], [0.718, 3.509, 15.62], [3.778, 5.548, 19.68], [8.924, 2.402, 16.722], [5.645, 0.857, 21.046], [7.315, 3.334, 19.23], [2.024, 10.08, 19.963], [4.37, 2.999, 19.268], [8.934, 1.41, 14.058], [3.675, 0.856, 14.841], [3.756, 8.38, 17.35], [7.548, 6.777, 13.559], [0.735, 7.162, 16.963], [7.202, 1.939, 17.416], [5.45, 6.031, 16.304], [6.285, 6.159, 10.657], [7.175, 9.273, 16.471], [6.486, 5.031, 15.269], [6.884, 8.584, 13.381], [5.2, 4.904, 17.676], [2.101, 4.797, 19.824], [3.682, 0.313, 19.528], [7.114, 0.622, 16.13], [8.426, 6.439, 17.32], [2.622, 1.673, 17.218], [0.558, 8.829, 19.613], [6.778, 7.27, 16.77], [5.468, 9.473, 17.471], [9.504, 2.808, 15.013], [2.077, 6.249, 21.261], [0.077, 3.347, 12.042], [7.636, 10.054, 12.541], [0.612, 0.99, 15.742], [0.428, 8.65, 15.871]]}, "structure_after_r2SCAN": {"cell_angstrom": [10.5, 10.5, 30.0], "elements": "Si O O Si Si O O O O Si O O O Si O Si O Si O O O O Si O Si Si Si Si O O Si O O O Si Si Si Si O O O O Si O O O Si O O O O O O O O Si O O O O O O O O O Si O Si O Si O Si O O O Hf O O Hf O Hf Hf Hf O O Hf Hf O Hf O O O Hf O Hf O O O O O Hf Hf O O Hf O Hf O O O O O O Hf Hf O O Hf O O O O O Hf O Hf O O O Hf O Hf O O O Hf Hf O O Hf O O O O Ti Ti O O O O O O Ti O O O Ti O Ti Ti Ti O Ti O Ti O Ti O O Ti O O O O Ti O O O O O", "tags": "011110101110101011011100011100110011010010000101001111111101111000100001212211212121211222211211112122212211112111122122121122222212211212112121111111111111111111111111111111111111", "positions_angstrom": [[6.169, 8.598, 8.388], [0.377, 10.028, 11.607], [9.783, 3.09, 9.679], [9.927, 9.741, 10.35], [7.237, 5.073, 13.889], [3.147, 6.063, 6.629], [5.317, 3.792, 10.454], [7.966, 6.501, 5.886], [5.315, 8.322, 9.698], [10.04, 7.906, 14.79], [1.772, 5.756, 16.138], [3.481, 0.656, 8.049], [9.809, 6.497, 15.625], [1.668, 5.991, 7.319], [0.754, 0.07, 18.941], [1.436, 3.488, 6.02], [2.127, 9.57, 13.454], [1.698, 4.042, 12.096], [7.749, 8.847, 8.58], [5.768, 1.793, 16.668], [4.812, 1.347, 10.079], [1.725, 7.898, 11.233], [9.06, 3.06, 6.366], [9.16, 4.525, 7.01], [2.323, 1.757, 8.236], [9.272, 3.266, 11.203], [6.544, 4.632, 11.113], [2.245, 6.604, 10.407], [2.502, 4.258, 5.007], [5.231, 5.897, 5.229], [9.084, 8.098, 9.028], [8.53, 4.135, 14.335], [0.892, 1.212, 8.758], [1.892, 6.64, 8.799], [5.258, 7.246, 10.874], [8.04, 1.053, 13.028], [6.396, 6.218, 6.373], [1.141, 8.828, 12.425], [6.425, 4.864, 7.31], [9.197, 1.808, 7.399], [1.907, 4.564, 13.633], [5.918, 7.503, 7.229], [6.14, 3.351, 6.733], [2.119, 2.193, 6.684], [5.834, 2.175, 7.803], [3.002, 2.944, 9.146], [3.899, 4.96, 5.656], [3.822, 6.526, 10.763], [10.445, 3.09, 5.425], [4.702, 3.563, 5.984], [7.532, 5.337, 19.273], [2.976, 3.063, 11.672], [1.606, 5.266, 11.047], [8.154, 4.416, 10.959], [9.024, 8.354, 10.668], [4.038, 2.779, 10.411], [6.329, 4.465, 12.7], [9.175, 0.584, 9.833], [7.493, 2.953, 5.851], [5.646, 8.006, 12.245], [6.604, 1.453, 13.728], [10.414, 9.057, 8.908], [10.204, 6.998, 18.226], [9.209, 6.753, 8.217], [0.376, 6.528, 6.398], [5.028, 0.92, 8.467], [10.599, 7.885, 13.284], [9.854, 1.72, 8.881], [5.696, 10.062, 7.967], [9.309, 6.097, 6.768], [1.32, 4.409, 7.38], [1.96, 4.387, 15.253], [7.584, 9.419, 23.174], [7.4, 0.248, 18.986], [2.33, 1.683, 24.94], [5.834, 3.055, 23.464], [6.11, 9.211, 14.65], [9.241, 5.44, 21.113], [4.086, 5.638, 24.567], [5.827, 8.039, 21.349], [2.334, 3.053, 23.467], [4.0, 2.692, 17.253], [9.333, 8.305, 23.467], [4.651, 7.57, 19.146], [5.836, 4.493, 24.991], [7.542, 1.415, 20.845], [0.447, 6.531, 20.942], [7.582, 6.893, 22.983], [0.586, 5.64, 24.567], [0.581, 6.892, 22.983], [9.333, 6.934, 24.94], [10.475, 2.429, 19.142], [9.407, 9.138, 19.469], [5.835, 9.743, 24.99], [4.106, 1.219, 20.842], [2.27, 2.823, 21.166], [0.632, 4.969, 19.563], [9.265, 2.745, 21.312], [2.331, 6.933, 24.942], [2.202, 0.308, 21.034], [2.333, 8.304, 23.468], [7.585, 5.64, 24.566], [4.078, 6.892, 22.984], [5.905, 2.759, 21.351], [0.584, 0.39, 24.565], [0.584, 9.418, 23.177], [0.434, 1.373, 20.782], [7.622, 8.108, 19.471], [2.751, 8.246, 21.238], [8.386, 2.057, 11.817], [0.58, 1.641, 22.981], [2.223, 3.257, 18.218], [5.84, 5.492, 21.195], [9.248, 4.051, 19.556], [7.549, 6.668, 20.903], [9.334, 9.743, 24.99], [4.077, 1.641, 22.981], [5.843, 4.075, 19.732], [0.585, 4.169, 23.178], [2.334, 9.742, 24.991], [3.402, 9.164, 15.966], [5.831, 1.685, 24.936], [9.225, 4.484, 17.5], [4.12, 6.626, 20.882], [2.336, 4.492, 24.992], [4.084, 0.391, 24.565], [9.331, 1.685, 24.936], [4.084, 4.168, 23.177], [5.831, 6.934, 24.939], [9.334, 3.055, 23.465], [2.324, 8.128, 18.117], [7.584, 0.391, 24.563], [4.083, 9.417, 23.177], [9.272, 0.184, 20.826], [8.608, 8.654, 14.84], [5.833, 8.305, 23.466], [5.886, 9.207, 19.601], [7.579, 1.644, 22.98], [4.353, 6.717, 16.402], [1.019, 1.6, 17.455], [9.335, 4.493, 24.99], [9.231, 7.96, 21.342], [7.585, 4.17, 23.175], [3.359, 3.748, 15.704], [5.708, 0.583, 15.011], [2.439, 10.423, 15.085], [8.913, 9.103, 17.468], [0.732, 3.33, 15.666], [3.943, 4.958, 19.613], [8.994, 2.081, 16.811], [5.882, 0.216, 21.064], [7.517, 2.736, 19.226], [2.257, 9.34, 19.802], [4.543, 2.366, 19.282], [9.217, 1.405, 14.119], [3.99, 0.909, 14.659], [4.129, 8.249, 17.305], [7.597, 6.62, 13.605], [1.139, 7.233, 17.0], [7.41, 1.449, 17.514], [5.779, 5.683, 16.636], [6.389, 6.138, 10.568], [7.521, 8.931, 16.418], [6.208, 4.853, 15.132], [7.073, 8.447, 13.3], [5.49, 4.244, 17.699], [2.288, 4.174, 19.87], [3.981, -0.388, 19.434], [7.417, 0.239, 16.116], [8.913, 6.158, 17.207], [2.888, 1.054, 17.125], [0.659, 8.329, 20.038], [7.221, 6.883, 16.784], [5.806, 9.109, 17.471], [9.494, 2.823, 15.165], [2.277, 5.679, 21.227], [0.153, 3.436, 12.082], [7.901, 9.996, 12.607], [0.881, 0.66, 15.696], [0.735, 8.5, 15.755]]}, "run_times": ["melt and quench of 2 cells with the learned potential PET-MAD, 64 runs (180 atoms): 2,387 to 5,662 s each on 4 vCPUs (AMD EPYC, Intel Xeon).", "r²SCAN relaxation, 128 runs (180 atoms): 97 to 650 s each on 16 vCPUs (AMD EPYC, Intel Xeon).", "HSE06 single point, 4 runs (180 atoms): 464 to 600 s each on 16 vCPUs (AMD EPYC)."]}